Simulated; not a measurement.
{"formula": "CeNi9Si2", "space_group": "I4_1/amd", "property": "relaxed structure and formation energy", "method": {"name": "r²SCAN", "program": "dft", "known_error": "On alloys and other crystals with few anions or none in our tests, it missed measured formation enthalpies by 0.05 eV per atom and volumes by 1.5% on average. Its competing phases and elements may have used any of our builds. Put on one zero, their energies agreed within 0.13 meV per atom in nine of ten, but about one magnetic run in fifty ended in another state."}, "notes": ["A learned potential took the relaxation's first steps, and DFT finished it. No distortion of lower symmetry was looked for, except any that an order of spins or orbitals brings, so the crystal may be unstable against one.", "The hull is built from a list of measured and predicted phases of these elements, in the same method. Most of those were relaxed by a learned potential and then loosely by DFT, which in a few left the potential's cell as it was.", "In our tests the cohesive energies of 22 transition metals missed by 0.4 eV per atom on average, and a compound carries its elements' errors in proportion.", "The states at the Fermi level are averaged over about 0.1 eV.", "A label such as Ni1 counts that element's sites, in the structure's order.", "The formation energy is relative to fcc Ce, ferromagnetic fcc Ni and diamond Si.", "Our list of phases has no other structure of this formula, so none was compared.", "r²SCAN leaves the 4f electron of trivalent Ce at the Fermi level, which can make an insulator a metal. A partly filled 4f shell has several states in r²SCAN, and a calculation can end in one that is up to 0.1 eV per atom above the lowest."], "values": {"formation_energy_eV_per_atom": -0.45, "energy_above_hull_meV_per_atom": 0, "cohesive_energy_eV_per_atom": 5.05, "band_gap_eV": 0.0, "states_at_fermi_level_per_eV_per_atom": 0.56, "unenhanced_sommerfeld_coefficient_mJ_per_K2_per_mol_of_atoms": 1.32, "density_g_per_cm3": 8.34, "volume_Å3_per_atom": 12.02, "magnetic_order": "none", "dimensions_of_bonding": 3, "is_polar": false, "nearest_neighbours_Å": {"Ni–Si": 2.31, "Ce–Ni": 3.0}, "neighbours": {"Ce": "18 Ni (8 at 3.00, 2 at 3.06 and 8 at 3.15 Å) and 4 Si at 3.34 Å", "Ni1": "4 Si at 2.54 Å, 8 Ni at 2.58 Å and 2 Ce at 3.06 Å", "Ni2": "2 Si at 2.31 and 2.35 Å, 8 Ni at 2.40 to 2.58 Å and 2 Ce at 3.00 and 3.15 Å", "Si": "10 Ni (4 at 2.31, 4 at 2.35 and 2 at 2.54 Å) and 2 Ce at 3.34 Å"}, "shortest_distances_of_other_pairs_Å": {"Si–Si": 3.76}, "lowest_mixture_of_other_formulas": [{"formula": "Ce2Ni14Si3", "space_group": "R-3m", "share_of_atoms": 0.792, "formation_energy_eV_per_atom": -0.467, "structure_is_from": "OQMD"}, {"formula": "Ni3Si", "space_group": "Pm-3m", "share_of_atoms": 0.167, "formation_energy_eV_per_atom": -0.437, "structure_is_from": "the Materials Project"}, {"formula": "Ni", "share_of_atoms": 0.042}], "energy_above_that_mixture_meV_per_atom": -7}, "structure": {"origin_choice": 2, "cell": {"a": 9.702, "c": 6.128}, "sites": [["Ce", "4a", 0, 0.75, 0.125], ["Ni", "4b", 0, 0.25, 0.375], ["Ni", "32i", 0.1243, 0.0472, 0.1867], ["Si", "8d", 0, 0, 0.5]], "relaxed_in": "r²SCAN", "before_relaxation": {"source": "a calculated one from the Materials Project", "space_group": "I4_1/amd", "origin_choice": 2, "cell": {"a": 9.771, "c": 6.154}, "sites": [["Ce", "4a", 0, 0.75, 0.125], ["Ni", "4b", 0, 0.25, 0.375], ["Ni", "32i", 0.1241, 0.0473, 0.1866], ["Si", "8d", 0, 0, 0.5]]}}, "notes_on_the_results": {"notes": ["The relaxed crystal is itself among the listed phases, one from the Materials Project, and the Materials Project or the COD lists a sample in its space group.", "No lower state came from starting with parallel or opposed spins."]}, "run_times": {"relaxation_and_ground_state": ["r²SCAN single point, 3 runs (24 atoms): from 24 s (108 k-points, light settings) to 48 s (32 k-points, spin-polarised) on 4 vCPUs (AMD EPYC), summing to 1.8 min.", "r²SCAN single point, 8 runs: from 11 s (24 atoms, 108 k-points, spin-polarised, light settings) to 94 s (48 atoms, 108 k-points, spin-polarised, light settings) on 16 vCPUs (AMD EPYC), summing to 5.0 min.", "r²SCAN relaxation (24 atoms, 160 k-points, 6 steps): 20 s on 16 vCPUs (AMD EPYC).", "r²SCAN single point with band energies (24 atoms, 160 k-points, bands at 84 k-points): 24 s on 16 vCPUs (AMD EPYC).", "Together these used 1.7 vCPU-hours."]}}